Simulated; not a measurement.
{"defect": "interstitial H", "place": "1.3 Å from the electrode's outer plane at interface 1", "stack": "amorphous Al₂O₃ between Mo(110) electrodes", "series": ["Interstitial H, in a stack of amorphous Al₂O₃ between Mo(110) electrodes, by its depth", "Interstitials at interface 1, in a stack of amorphous Al₂O₃ between Mo(110) electrodes, by the element", "Interstitial H at the interface, for amorphous Al₂O₃ between electrodes, by the electrode"], "model": "The clean cell has 245 atoms and an area of 112 Å², with sides of 10.3 and 10.9 Å. It repeats the electrode and the oxide with no vacuum, so it's a shorted capacitor with two interfaces, whose outer planes of metal are 18.4 Å apart. The electrode is 5 atomic planes of bcc Mo(110). It has r²SCAN's lattice. The oxide has its exact formula, with no further oxygen for the electrode. So thin a glass lies partly in layers along the electrodes. The learned potential PET-MAD melted the oxide and cooled it over 19 ps to its bulk's density, with springs that kept the electrode whole and the layers from mixing. r²SCAN took the lowest of 3 such stacks, moved oxygen between its faces and its middle to let out a frozen charge, tried 56 local disturbances on it (none of the last round lowered it by over 0.06 eV), and relaxed its atoms and period. It is one model, and a real interface has many structures. A barrier comes from a straight line through the oxide's inner potentials, extended towards the metal, though in a glass they can bend. ", "method": "Plane-wave PAW DFT, with waves that fade out about a cutoff of 510 eV and end at 561, a shifted 2×2×1 k-mesh and 0.2 eV of Gaussian smearing, extrapolated to none. The meta-GGA r²SCAN relaxed all the atoms. The screened hybrid HSE06, the meta-GGA LAK and the GGA PBEsol are single points on its structures. Each functional's last run had a search for lower electronic states, and a free spin unless a note says otherwise. A hybrid gives the oxide the widest gap of these, and is the least suited to the metal. The learned potential PET-MAD tried it in 14 voids of this region, and relaxed 26 more starts around the best. r²SCAN relaxed 5 of the resulting forms. Before r²SCAN's lowest form was chosen, another learned potential relaxed 64 distortions of the best so far, and r²SCAN relaxed 1 of the new forms that it gave. The lattice is the clean stack's. Every formation energy includes r²SCAN's step to a 4×4×1 mesh, which is +0.00 eV. The oxide's band edges are its bulk's in the same functional, lined up by the potential at its inner atoms. A glass's lie in the tails of its bands. The cell is neutral, so any charge on the defect comes from the electrodes, whose Fermi level sets it. Every value is for this cell's 8.9 × 10¹³ defects per cm², with no correction to a lone defect. Inside the oxide that density favours smaller charges, lowers a positive defect's levels and raises a negative one's. No value has vibrations or temperature.", "known_errors": "Against 10 measured barriers for electrons, in stacks with stoichiometric interfaces, HSE06 was 1.34 eV off on average (42% of their size), mostly too low. That failed our check, as it did no better between like cases than predicting no change. Against 8 measured barriers for electrons, in stacks with oxidised interfaces, HSE06 was 0.80 eV off on average (25% of their size), mostly too low. That failed our check, as it did no better between like cases than predicting no change. A defect's shift of the barrier had the measured sign in 9 of 9 cases in HSE06, as a median over sites, though 7 of those medians were under 0.1 eV. No formation energy or size of a shift was checked. Where this model's barriers differ from a real gate's, a defect inside the oxide can take another charge there, and its energy differs by about its charge times that. In r²SCAN, doubling the cell's area (at one k-point) lowered the formation energies of charged defects inside the oxide by 0.07 to 0.21 eV in HfO₂ (four cases, averaging 3.5% of their mean size) and by 0.4 to 0.5 eV in SiO₂ (three, 23%). It moved two in amorphous Al₂O₃ by −0.1 and +0.7 eV, the second of which had rebuilt the small cell's glass, and two at an interface by up to 0.06 eV. A harder search, from other random starts, agreed within 0.02 eV in 22 of 23 sampled cases, and lowered one O vacancy in a glass by 1.4 eV (23%). Both used only PET-MAD. Further starts from another learned potential lowered 5 of 50 cases by over 0.1 eV, by a median of 0.4 eV (19%) and up to 4.8, and the method says whether this case had those. No search annealed, so a lower form can still be missed, above all in a glass.", "notes": ["In LAK the program warned that some Bader basins are unstable, as they can be in a metal, so those atoms' charges are less sure."], "conventions": "A formation energy exchanges atoms with H₂ molecules. Edges and peaks count from the Fermi level, and the near atoms' places from the defect, with z rising through the oxide from interface 1 to 2. The barrier runs from the Fermi level to the oxide's conduction edge. The bands' shift fades towards a far electrode because the two are shorted. The barrier's shift follows that of the bands back to the nearer interface, and a positive one raises the electrode's effective work function. A peak is one in the density of Kohn–Sham states on the oxide's atoms near the defect, between −5 and +2.8 eV, and isn't a charge transition level. An orbital of both spins that lay wholly on those atoms would count as two states.", "formation_energy_eV": {"HSE06": -0.66, "LAK": -0.57, "r²SCAN": -0.6, "PBEsol": -0.71}, "electron_barrier_of_the_clean_interface_eV": {"HSE06": 1.88, "LAK": 1.63, "r²SCAN": 1.53, "PBEsol": 1.1}, "shift_of_that_barrier_eV": {"HSE06": 0.0, "LAK": 0.01, "r²SCAN": 0.01, "PBEsol": 0.0}, "agreement_of_the_functionals": {"formation_energy": "the same sign in all, with a spread of 0.14 eV, or 22% of its mean size", "shift_of_the_barrier": "within 0.02 eV of zero in all, with a spread of 0.01 eV"}, "relaxed_structure": {"r²SCAN": {"bonds_angstrom": {"H246": {"Mo71": 1.81, "Mo70": 2.12}}, "largest_move_of_a_host_atom_angstrom": {"within 5 Å": 0.06, "beyond": 0.02}, "near_atoms_angstrom": {"H246": [0.0, 0.0, 0.0], "Mo71": [-0.84, 0.71, -1.44], "Al160": [-1.02, 1.57, 0.95], "Mo70": [1.75, 0.08, -1.21], "Mo75": [-0.55, -1.98, -1.28], "O152": [0.2, 1.17, 2.3], "O196": [-0.79, -1.45, 2.06], "O86": [2.34, 1.55, 0.31], "O169": [0.48, -3.12, 0.17], "O114": [-2.37, 1.07, 1.96], "O181": [-2.14, -2.46, -0.11], "Al192": [1.82, 1.87, 1.99], "Al118": [-0.35, -0.27, 3.28], "Mo67": [1.52, 2.81, -1.31], "Mo74": [1.98, -2.56, -1.23], "Al238": [0.25, -2.96, 2.07], "Al243": [-2.39, -2.18, 1.65]}}}, "other_minima_without_the_electronic_search": {"r²SCAN": [{"eV_higher": 0.16, "bonded_to": "three Mo"}, {"eV_higher": 0.33, "bonded_to": "two Mo"}]}, "electrons": {"HSE06": {"oxide_edges_nearest_the_defect_in_the_clean_stack_eV": {"valence": -3.56, "conduction": 1.88}, "those_edges_as_the_layer_of_defects_shifts_them_eV": {"valence": -3.56, "conduction": 1.87}, "peaks_that_it_adds_in_that_gap": "none found", "bader_electrons_gained_by_the_electrode": -0.32, "bader_charges": {"H246": -0.49, "Mo71": -0.27, "Mo70": 0.39}, "their_changes_from_the_clean_stack": {"Mo71": 0.2, "Mo70": 0.09}, "spin_on_the_near_atoms_muB": 0.0, "shift_of_the_oxide's_bands_eV_by_distance_from_that_interface": {"4 Å": 0.0, "7 Å": 0.0, "10 Å": 0.0, "12 Å": 0.0, "15 Å": 0.0}}, "LAK": {"oxide_edges_nearest_the_defect_in_the_clean_stack_eV": {"valence": -2.86, "conduction": 1.63}, "those_edges_as_the_layer_of_defects_shifts_them_eV": {"valence": -2.85, "conduction": 1.63}, "peaks_that_it_adds_in_that_gap": "none found", "bader_electrons_gained_by_the_electrode": -0.36, "bader_charges": {"H246": -0.55, "Mo71": -0.26, "Mo70": 0.38}, "their_changes_from_the_clean_stack": {"Mo71": 0.23, "Mo70": 0.1}, "spin_on_the_near_atoms_muB": 0.0, "shift_of_the_oxide's_bands_eV_by_distance_from_that_interface": {"4 Å": 0.0, "7 Å": 0.01, "10 Å": 0.0, "12 Å": 0.0, "15 Å": 0.0}}, "r²SCAN": {"oxide_edges_nearest_the_defect_in_the_clean_stack_eV": {"valence": -2.84, "conduction": 1.53}, "those_edges_as_the_layer_of_defects_shifts_them_eV": {"valence": -2.84, "conduction": 1.53}, "peaks_that_it_adds_in_that_gap": "none found", "bader_electrons_gained_by_the_electrode": -0.33, "bader_charges": {"H246": -0.5, "Mo71": -0.26, "Mo70": 0.39}, "their_changes_from_the_clean_stack": {"Mo71": 0.22, "Mo70": 0.09}, "spin_on_the_near_atoms_muB": 0.0, "shift_of_the_oxide's_bands_eV_by_distance_from_that_interface": {"4 Å": 0.0, "7 Å": 0.0, "10 Å": 0.0, "12 Å": 0.0, "15 Å": 0.0}}, "PBEsol": {"oxide_edges_nearest_the_defect_in_the_clean_stack_eV": {"valence": -2.52, "conduction": 1.1}, "those_edges_as_the_layer_of_defects_shifts_them_eV": {"valence": -2.52, "conduction": 1.1}, "peaks_that_it_adds_in_that_gap": "none found", "bader_electrons_gained_by_the_electrode": -0.28, "bader_charges": {"H246": -0.44, "Mo71": -0.24, "Mo70": 0.37}, "their_changes_from_the_clean_stack": {"Mo71": 0.18, "Mo70": 0.07}, "spin_on_the_near_atoms_muB": 0.0, "shift_of_the_oxide's_bands_eV_by_distance_from_that_interface": {"4 Å": 0.0, "7 Å": 0.0, "10 Å": 0.0, "12 Å": 0.0, "15 Å": 0.0}}}, "run_times": ["survey of an interstitial's places with the learned potential PET-MAD (246 atoms): 99 s on 16 vCPUs (AMD EPYC).", "search of the defect's forms with the learned potential PET-MAD (246 atoms): 170 s on 16 vCPUs (Intel Xeon).", "relaxation with r²SCAN, 7 runs (245 to 246 atoms): 64 to 376 s each on 16 vCPUs (AMD EPYC, Intel Xeon).", "single point with r²SCAN, 4 runs (245 to 246 atoms): 315 to 1,260 s each on 16 vCPUs (AMD EPYC).", "relaxations with a learned potential, and not DFT (246 atoms): 10 s on one shared H100.", "single point with HSE06, 2 runs (245 to 246 atoms): 140 to 174 s each on one H200.", "single point with LAK, 2 runs (245 to 246 atoms): 856 to 1,601 s each on 16 vCPUs (AMD EPYC).", "single point with PBEsol, 2 runs (245 to 246 atoms): 399 to 689 s each on 16 vCPUs (AMD EPYC)."]}